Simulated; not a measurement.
{"title": "FNO breaking the Si–N back bond of (*N)₃SiF, on amorphous Si₃N₄ with 4.3 F and 4.3 NH per nm², at site 1", "sort": "cleavage of a back bond", "process": "chemical etching, by neutral molecules or atoms in a vacuum, with no ions, light or solvent", "equation": "(*N)₃SiF + FNO(g) → (*N)₂SiF₂ + *N(NO)", "notation": "A star marks an atom that is bound to the rest of the solid, a dot a dangling bond, and (g) one molecule or atom in the gas.", "surface": "amorphous Si₃N₄ with 4.3 F and 4.3 NH per nm². The values are those of this slab's site 1 alone, and a glass's other sites can differ widely, even with the same formula.", "molecules": ["FNO, nitrosyl fluoride"], "series": [{"series": "A molecule breaks one of a surface atom's bonds (the proton's relay: none; the surface: amorphous Si₃N₄ with 4.3 F and 4.3 NH per nm²; the site: 1; the bond: to *N (a back bond); the atom's end groups: F; the atom's bonds to the solid: 3)", "what_changes": "the etchant", "here": "FNO"}, {"series": "A molecule breaks one of a surface atom's bonds (the etchant: FNO; the proton's relay: none; the atom's end groups: F; the atom's bonds to the solid: 3; the kind of bond: one to the solid)", "what_changes": "the surface and its site, and where an atom has unlike bonds the one that breaks", "here": "amorphous Si₃N₄ with 4.3 F and 4.3 NH per nm²; site 1; (*N)₃SiF; bond to *N (a back bond)"}, {"series": "A molecule breaks one of a surface atom's bonds (the etchant: FNO; the proton's relay: none; the surface: amorphous Si₃N₄ with 4.3 F and 4.3 NH per nm²; the site: 1; the atom's end groups at first: F; the kind of bond: one to the solid; the earlier steps' gas: HF)", "what_changes": "the number of earlier steps on that atom", "here": "0, (*N)₃SiF, bond to *N (a back bond)"}], "method": {"slab": "The slab was cut from a glass that learned NEP potentials quenched from the melt, and that r²SCAN+rVV10 relaxed to zero stress. Its lower part is held, and the cut bonds there are capped with H. The learned PET-MAD-S 1.6 annealed both the glass and the slab's top, and r²SCAN+rVV10 then chose among several forms. For this record DFT relaxed all but the 39 held atoms of the slab's 95 (Si₃₁N₄₁H₁₈F₅), in a periodic cell of 10.73 by 10.87 Å at 87° (1.16 nm²) that is 25 Å high. The cell's sides and the held atoms' places were set beforehand, with our DFT code, another plane-wave PAW code.", "dft": "Plane-wave PAW DFT in VASP 6.6.1, with a cutoff of 500 eV, the Γ point alone, Gaussian smearing of 0.01 eV and a dipole correction. Each gas is one molecule in a box, at the same cutoff. The PAW datasets are VASP's F_GW_new, H_GW, N_GW_new, O_GW_new and Si, whose projectors are applied in real space on slabs. Structures were converged on r²SCAN+rVV10's own forces, to 0.03 eV/Å unless a doubt says otherwise, by our optimiser, in which a learned potential only chooses the next point. Each energy is then a single point from a fresh start, with its total moment held at a whole number. Where a closed shell on a slab had orbitals that polarise easily, or a narrow gap, a start with opposed moments was tried too, and a triplet if that won, if the gap was narrow or, in r²SCAN+rVV10, if one atom had filled and empty levels close together. A molecule with a small gap was tried at other total moments. Other methods began from r²SCAN+rVV10's moments, and on a slab kept an open shell's total. The lowest state is given, and that search can miss a lower one. The values in HSE06-D3(BJ), rev-vdW-DF2 and RPBE are such single points on r²SCAN+rVV10's structures, and not those methods' own minima or saddles. RPBE has no dispersion term, so can put a state that dispersion binds, as it does a large adsorbed molecule, far too high. Short launches in RPBE start each run, seed its spins, and print the charges of r²SCAN+rVV10's orbitals, which they then hold still. Their energies and forces, of which VASP can warn, aren't used. HSE06's exact exchange is on VASP's coarser grid (PRECFOCK = Fast), which by an estimate puts about 1% of such cases off by 0.02 to 0.05 eV, or over 10% of a small value.", "search": "Paths were searched with the potential PET-MAD (PET-MAD-S 1.6, learned from r²SCAN without spin), with D3(BJ) added. From 3 choices of reacting atoms it relaxed 112 poses with the bonds half made, tried to climb from 16 of them to saddles, and drove the bonds from 10 other starts, and found 5 paths, repeats included. 5 of the lowest paths were then tried in DFT. The record gives one that runs downhill from the gas if there is one, and otherwise the lowest, preferring those without side reactions. Each saddle has a negative curvature in DFT, and was followed down on both sides. A lower path, or another reaction altogether, may exist. Any barrier between the gas and the path's start wasn't searched for in DFT. Beside those counts, a second search from 40 new starts, with another learned potential, offered DFT two further paths. Paths that begin after some other reaction were refused. That was so for 3 of the first search's tries, so another reaction may come first. The lowest product was also sought by a second search, from new starts.", "zero_point_terms": "They are harmonic, from the vibrations of 10 atoms at and around the reacting bonds, with all the others held. DFT's are from central differences of 0.03 Å, which soften the turning of an X–H, so that a free H₂'s or HF's reads up to about 200i cm⁻¹. "}, "known_errors": ["Where 17 saddles from the same search were set against experiments, mostly for small molecules on silicon and metals, r²SCAN+rVV10's energy from the gas was off by 0.38 eV on average (70% of their mean size), and too low in 16. Against seven measured activation energies of eliminations from silanes, halodisilanes and germanes in the gas, r²SCAN+rVV10 with zero-point terms was off by 0.18 eV on average (8%), and missed our mark on the changes between like reactions (0.28 eV off, or about 100% of their mean size). On those molecules ωB97M-V (7%) and CCSD(T) (5%) met our marks. The highest step of one atom's removal didn't predict the measured activation energies of eight whole etches of Si and SiO₂, and missed our mark. Three of those, all by halogens or their atoms, had a stage for which no path to a stable product was found, and the other five were off by 0.8 eV on average (about 80%). These checks, and any counts of repeated searches, are from calculations in our DFT code, another code. The quickest 26 of 28 steps that were searched afresh in both codes had the same sort of outcome, though in one a search found only a part of the path. Their r²SCAN+rVV10 barriers and other energies differed by a mean 0.018 eV (under 2%), and by at most 0.05 eV but for two reaction energies (0.13 and 0.28 eV), whose searches probably found different products. The other 2 weren't compared.", "In a random 44 steps with a whole barrier, a harder search from another seed moved that by a mean 0.04 eV (3%), and lowered no highest saddle by over 0.05 eV, but in two it found only a barrier 0.3 or 0.5 eV (5 or 48%) higher. Of eight with a partial or stray path, it lowered one by 1.05 eV (75% of those barriers' mean). Of 11 with no barrier, it gave a saddle in one. ", "Energies are electronic ones, extrapolated to no smearing, with no zero-point, thermal or entropy terms and no spin–orbit coupling. They hold for this slab and coverage, and the slab's size wasn't varied for this case."], "doubts": ["In this step both of the molecule's halves form new bonds. A step in which one atom is taken and the rest escapes as a radical wasn't searched, and may be easier.", "This is one patch of 1.2 nm² of one glass, whose sites differ from each other and from other patches'. Its top has tetrahedra that share an edge, which may be unusually reactive.", "Some of these results are doubtful; see the notes after them."], "reacting_bonds": {"mechanism_searched": "The reacting Si atom gains F, and the N atom from which it parts gains NO.", "site_and_mechanism": "directly", "bonds_to_form": ["Si71–F96", "N70–N97"], "bonds_to_break": ["F96–N97", "Si71–N70"]}, "outcome": "Two saddles were found on the path.", "values": [{"quantity": "barrier", "definition": "The energy of saddle 2 less that of the path's start. It's the path's largest rise from a minimum to a later saddle.", "eV": {"r²SCAN+rVV10": 0.53, "HSE06-D3(BJ)": 0.81, "rev-vdW-DF2": 0.54, "RPBE": 0.83}, "agreement": "The slab's 3 methods with dispersion span 0.28 eV, or 53% of r²SCAN+rVV10's value.", "zero_point_term_to_add_eV": {"r²SCAN+rVV10": 0.0}}, {"quantity": "saddle's energy from the gas", "definition": "The energy of saddle 2 less that of the reactants apart. It's negative where the saddle lies below the gas's level.", "eV": {"r²SCAN+rVV10": 0.05, "HSE06-D3(BJ)": 0.46, "rev-vdW-DF2": 0.1, "RPBE": 0.81}, "agreement": "The slab's 3 methods with dispersion agree on the sign, and span 0.41 eV. RPBE, without dispersion, has the same sign as r²SCAN+rVV10.", "zero_point_term_to_add_eV": {"r²SCAN+rVV10": 0.03}}, {"quantity": "reverse barrier", "definition": "The energy of saddle 2 less that of the path's end. It's the largest such rise on the way back from the path's end.", "eV": {"r²SCAN+rVV10": 1.34, "HSE06-D3(BJ)": 1.71, "rev-vdW-DF2": 1.07, "RPBE": 0.96}, "agreement": "The slab's 3 methods with dispersion span 0.64 eV, or 48% of r²SCAN+rVV10's value.", "zero_point_term_to_add_eV": {"r²SCAN+rVV10": -0.06}}, {"quantity": "adsorption energy", "definition": "The energy of the path's start less that of the reactants apart. It's negative where the gas binds, before it reacts. Only places near the reacting sites were searched.", "eV": {"r²SCAN+rVV10": -0.48, "HSE06-D3(BJ)": -0.35, "rev-vdW-DF2": -0.43, "RPBE": -0.02}, "agreement": "The slab's 3 methods with dispersion agree on the sign, and span 0.13 eV, or 27% of r²SCAN+rVV10's value.", "zero_point_term_to_add_eV": {"r²SCAN+rVV10": 0.03}}, {"quantity": "reaction energy", "definition": "The energy of the path's end less that of the reactants apart. It's negative where the step releases energy. The product is the minimum in which this path ends, and may not be the lowest.", "eV": {"r²SCAN+rVV10": -1.29, "HSE06-D3(BJ)": -1.25, "rev-vdW-DF2": -0.97, "RPBE": -0.14}, "agreement": "The slab's 3 methods with dispersion agree on the sign, and span 0.32 eV, or 25% of r²SCAN+rVV10's value. RPBE, without dispersion, has the same sign as r²SCAN+rVV10.", "zero_point_term_to_add_eV": {"r²SCAN+rVV10": 0.09}}, {"quantity": "reaction energy to the lowest product found", "definition": "The same equation's energy, to the lowest product of a separate search over sites and conformers, which a learned potential proposed and DFT relaxed. No path to that product was calculated. This case's series take this value. Its route or site: directly. In it N58 is bonded to N97, Si61 and Si41; Si71 is bonded to F96, F95, N70 and N66; F96 is bonded to Si71; N97 is bonded to O98 and N58.", "eV": {"r²SCAN+rVV10": -1.62, "HSE06-D3(BJ)": -1.5, "rev-vdW-DF2": -1.35, "RPBE": -0.56}, "agreement": "The slab's 3 methods with dispersion agree on the sign, and span 0.27 eV, or 17% of r²SCAN+rVV10's value. RPBE, without dispersion, has the same sign as r²SCAN+rVV10."}], "rate_constants": {"about": "log₁₀ of rates in s⁻¹ over one saddle at one site, by harmonic transition-state theory. Each takes its method's energies, and r²SCAN+rVV10's quantum vibrations of the atoms that the zero-point terms cover, with those under 50 cm⁻¹ raised to that. The spread is that of the methods with dispersion. It isn't the whole error, since tunnelling, other paths, anharmonic motion and the other atoms' entropy are left out. None is given where a barrier is too low for the theory, or from a molecule that the method binds by under 3kT. They haven't been checked against measurements, and aren't rates of growth or etching.", "tables": [{"of": "From the gas over saddle 2. It's for a free site and an ideal gas at 1 Torr, and holds while adsorbed molecules mostly desorb again. None is given where they would mostly fill the site.", "rates": [{"celsius": 25, "log10_per_second": {"r²SCAN+rVV10": -1.1, "HSE06-D3(BJ)": -8.1, "rev-vdW-DF2": -2.1, "RPBE": -14.1}, "spread_in_decades": 7.0}, {"celsius": 250, "log10_per_second": {"r²SCAN+rVV10": -0.3, "HSE06-D3(BJ)": -4.3, "rev-vdW-DF2": -0.9, "RPBE": -7.7}, "spread_in_decades": 4.0}, {"celsius": 600, "log10_per_second": {"r²SCAN+rVV10": 0.3, "HSE06-D3(BJ)": -2.1, "rev-vdW-DF2": 0.0, "RPBE": -4.1}, "spread_in_decades": 2.4}]}, {"of": "From the path's start over saddle 2. The molecule can desorb instead, so this doesn't rank gases by how readily they react.", "rates": [{"celsius": 25, "log10_per_second": {"r²SCAN+rVV10": 2.4, "HSE06-D3(BJ)": -2.4, "rev-vdW-DF2": 2.2, "RPBE": null}, "spread_in_decades": 4.8}, {"celsius": 250, "log10_per_second": {"r²SCAN+rVV10": 6.2, "HSE06-D3(BJ)": 3.4, "rev-vdW-DF2": 6.1, "RPBE": null}, "spread_in_decades": 2.8}, {"celsius": 600, "log10_per_second": {"r²SCAN+rVV10": 8.2, "HSE06-D3(BJ)": 6.6, "rev-vdW-DF2": 8.1, "RPBE": null}, "spread_in_decades": 1.6}]}, {"of": "Backwards from the path's end over saddle 2.", "rates": [{"celsius": 25, "log10_per_second": {"r²SCAN+rVV10": -8.9, "HSE06-D3(BJ)": -15.2, "rev-vdW-DF2": -4.4, "RPBE": -2.5}, "spread_in_decades": 10.8}, {"celsius": 250, "log10_per_second": {"r²SCAN+rVV10": 0.6, "HSE06-D3(BJ)": -3.0, "rev-vdW-DF2": 3.2, "RPBE": 4.3}, "spread_in_decades": 6.2}, {"celsius": 600, "log10_per_second": {"r²SCAN+rVV10": 5.7, "HSE06-D3(BJ)": 3.6, "rev-vdW-DF2": 7.3, "RPBE": 7.9}, "spread_in_decades": 3.7}]}]}, "notes": ["The first search's path had its top at +0.05 eV from the reactants apart in r²SCAN+rVV10, and a saddle at which none of the step's bonds was clearly changing. So the search was repeated from another seed. That gave a path whose saddles and end reach +0.05 eV, and whose end, which may be no minimum or may have reacted further, lies at -1.29 eV. It was less sound or not clearly better, so this record gives the first. The first's end lies at -1.29 eV."], "states": {"about": "All of these are r²SCAN+rVV10's, unless a key names another method. An atom's number is its place in the cell, and a bonded neighbour is any atom within about 1.3 times the sum of the covalent radii, which at a saddle can be a mere contact. Energies count from the surface before the step, with any arriving gas far away. An imaginary wavenumber is from DFT's curvature along a direction that the optimiser's model gave, so its size is roughly a lower limit. Stiff vibrations are the harmonic ones above 1300 cm⁻¹, of the atoms around the reacting bonds alone. A slab's gap and edges are those of the whole thin slab at its k-points, surface states and underside included, so they aren't the material's own. Where a molecule has no bound empty level, its LUMO is a state of its box. The dipole is the whole cell's, and is positive where its positive end is on top. Bader's charges are from VASP's smooth valence density, in basins that critic2 found, and in tests lay up to 0.23 e from those of our DFT code (about 6% of Si's, and 10% of H's). ", "in_order": [{"state": "the surface before the step", "is": "a minimum", "lengths_Å": {"Si71–N70": 1.77}, "bonded_neighbours_Å": {"N70": "Si69 1.74, Si71 1.77, Si60 1.79", "Si71": "F95 1.58, N66 1.73, N70 1.77, N58 1.80"}, "bader_charges_e": {"N70": -2.29, "Si71": 3.12}, "gap_eV": {"r²SCAN+rVV10": 4.04, "HSE06-D3(BJ)": 4.97}, "band_edges_from_the_vacuum_eV": {"r²SCAN+rVV10": {"highest_filled": -6.24, "lowest_empty": -2.2}, "HSE06-D3(BJ)": {"highest_filled": -6.93, "lowest_empty": -1.96}}, "dipole_e_Å": -0.63}, {"state": "the arriving gas", "is": "a molecule of NOF", "lengths_Å": {"F96–N97": 1.54}, "stiff_vibrations_per_cm": [1976], "bonded_neighbours_Å": {"F96": "N97 1.54", "N97": "O98 1.13, F96 1.54"}, "bader_charges_e": {"F96": -0.39, "N97": 0.9}, "homo_lumo_gap_eV": {"r²SCAN+rVV10": 4.02, "HSE06-D3(BJ)": 5.59}}, {"state": "the path's start", "is": "a minimum", "energy_eV": -0.48, "lengths_Å": {"Si71–F96": 5.02, "N70–N97": 4.04, "F96–N97": 1.66, "Si71–N70": 1.77}, "stiff_vibrations_per_cm": [2050], "bonded_neighbours_Å": {"N70": "Si69 1.74, Si71 1.77, Si60 1.80", "Si71": "F95 1.59, N66 1.73, N70 1.77, N58 1.79", "F96": "N97 1.66", "N97": "O98 1.12, F96 1.66"}, "bader_charges_e": {"N70": -2.29, "Si71": 3.11, "F96": -0.48, "N97": 0.95, "sum over the atoms from the gas": -0.05}, "gap_eV": {"r²SCAN+rVV10": 1.55, "HSE06-D3(BJ)": 2.79}, "dipole_e_Å": -0.57}, {"state": "saddle 1", "is": "a saddle", "energy_eV": -0.07, "lengths_Å": {"Si71–F96": 2.37, "N70–N97": 3.48, "F96–N97": 1.79, "Si71–N70": 1.79}, "angles_deg": {"N97–F96–Si71": 124, "N70–Si71–F96": 88, "F96–N97–N70": 57, "Si71–N70–N97": 82}, "stiff_vibrations_per_cm": [1983], "bonded_neighbours_Å": {"N70": "Si69 1.74, Si71 1.79, Si60 1.80", "Si71": "F95 1.58, N66 1.78, N70 1.79, N58 1.81", "F96": "none", "N97": "O98 1.13"}, "bader_charges_e": {"N70": -2.27, "Si71": 3.12, "F96": -0.59, "N97": 0.88, "sum over the atoms from the gas": -0.27}, "gap_eV": {"r²SCAN+rVV10": 2.37, "HSE06-D3(BJ)": 3.39}, "dipole_e_Å": -0.52}, {"state": "intermediate 1", "is": "a minimum", "energy_eV": -0.4, "lengths_Å": {"Si71–F96": 1.73, "N70–N97": 3.6, "F96–N97": 2.2, "Si71–N70": 1.86}}, {"state": "saddle 2", "is": "a saddle", "energy_eV": 0.05, "lengths_Å": {"Si71–F96": 1.68, "N70–N97": 2.5, "F96–N97": 2.62, "Si71–N70": 1.91}, "angles_deg": {"N97–F96–Si71": 104, "N70–Si71–F96": 87, "F96–N97–N70": 58, "Si71–N70–N97": 101}, "stiff_vibrations_per_cm": [2085], "bonded_neighbours_Å": {"N70": "Si69 1.75, Si60 1.80, Si71 1.91", "Si71": "F95 1.62, F96 1.68, N58 1.86, N66 1.89, N70 1.91", "F96": "Si71 1.68", "N97": "O98 1.11"}, "bader_charges_e": {"N70": -2.11, "Si71": 3.15, "F96": -0.86, "N97": 0.84, "sum over the atoms from the gas": -0.5}, "gap_eV": {"r²SCAN+rVV10": 0.88, "HSE06-D3(BJ)": 1.67}, "dipole_e_Å": -0.28}, {"state": "the path's end", "is": "a minimum", "energy_eV": -1.29, "lengths_Å": {"Si71–F96": 1.57, "N70–N97": 1.36, "F96–N97": 2.74, "Si71–N70": 3.25}, "stiff_vibrations_per_cm": [1500], "bonded_neighbours_Å": {"N70": "N97 1.36, Si69 1.74, Si60 1.78", "Si71": "F96 1.57, F95 1.58, N58 1.73, N66 1.74", "F96": "Si71 1.57", "N97": "O98 1.22, N70 1.36"}, "bader_charges_e": {"N70": -1.41, "Si71": 3.17, "F96": -0.84, "N97": 0.4, "sum over the atoms from the gas": -1.02}, "gap_eV": {"r²SCAN+rVV10": 2.85, "HSE06-D3(BJ)": 4.31}, "dipole_e_Å": -1.01}]}, "structures": {"about": "Positions in Å of the reacting groups and the atoms that hold them, with the vacuum along +z. The minima and saddles are r²SCAN+rVV10's. The slab is periodic in its plane, so two bonded atoms may be printed a cell apart.", "the path's start": "N58 0.35 12.21 12.25; Si60 4.38 10.71 12.27; N66 2.80 13.57 12.56; Si69 2.13 9.36 12.85; N70 2.92 10.84 13.31; Si71 1.87 12.26 13.20; F95 1.39 12.63 14.66; F96 -2.05 9.94 15.32; N97 -0.57 10.69 15.33; O98 -0.15 10.64 16.36", "saddle 1": "N58 0.32 12.27 12.22; Si60 4.35 10.71 12.29; N66 2.77 13.53 12.53; Si69 2.15 9.34 12.86; N70 2.89 10.83 13.36; Si71 1.79 12.24 13.27; F95 1.51 12.92 14.68; F96 0.13 10.92 14.32; N97 0.48 9.72 15.60; O98 -0.51 9.41 16.05", "saddle 2": "N58 0.24 12.30 12.19; Si60 4.39 10.70 12.30; N66 2.70 13.46 12.51; Si69 2.19 9.34 12.77; N70 2.95 10.80 13.37; Si71 1.64 12.19 13.41; F95 1.60 13.18 14.68; F96 0.66 11.13 14.27; N97 2.37 9.52 15.44; O98 1.85 10.15 16.19", "the path's end": "N58 0.07 12.40 12.25; Si60 4.58 10.60 12.18; N66 2.65 13.55 12.60; Si69 2.19 9.24 12.96; N70 3.46 10.29 13.52; Si71 1.33 12.75 13.39; F95 0.82 13.84 14.42; F96 1.53 11.54 14.36; N97 3.89 10.22 14.81; O98 5.03 10.65 14.96"}, "notes_on_the_results": {"doubts": ["At saddle 2 none of the step's own bonds is clearly forming or breaking: each is either well beyond a bond's length or little changed by the unstable mode, in which O98 moves most. So it's either a very loose saddle or that of another motion on the way, such as a group's turning. Values that rest on it are this path's, and a better path may lie lower."]}, "run_times": ["search for the lowest product with the learned potential PET-MAD and D3(BJ), 2 runs (98 atoms): 361 to 449 s each on 16 vCPUs (AMD EPYC).", "search for the step's paths with the learned potential PET-MAD and D3(BJ), 2 runs (98 atoms): 5,107 to 8,483 s each on 16 vCPUs (AMD EPYC).", "starts for a second search with the learned potential PET-MAD and D3(BJ), 2 runs (98 atoms): 267 to 354 s each on 8 vCPUs (AMD EPYC, Intel Xeon).", "searches for saddles and their ends with a learned potential, and not DFT, 2 runs (98 atoms): 75 to 108 s each on one shared H100.", "single points on a second search's paths with the learned potential PET-MAD and D3(BJ), 2 runs (98 atoms): 87 to 100 s each on 4 vCPUs (AMD EPYC).", "r²SCAN+rVV10 relaxation in VASP, with the learned potential PET-MAD choosing the steps, 12 runs (95 to 98 atoms): 179 to 723 s each on 32 vCPUs (AMD EPYC, Intel Xeon).", "r²SCAN+rVV10 single point in VASP, after a rough start in RPBE, 22 runs (95 to 98 atoms): 191 to 974 s each on 32 vCPUs (AMD EPYC, Intel Xeon).", "r²SCAN+rVV10 relaxation of a molecule in VASP, with the learned potential PET-MAD choosing the steps (3 atoms): 715 s on 8 vCPUs (AMD EPYC).", "r²SCAN+rVV10 single point of a molecule in VASP, after a rough start in RPBE (3 atoms): 135 s on 8 vCPUs (AMD EPYC).", "r²SCAN+rVV10 search for saddles and their ends in VASP, with the learned potential PET-MAD choosing the steps, 2 runs (98 atoms): 5,142 to 6,288 s each on 32 vCPUs (AMD EPYC).", "first guesses at the step's saddles with the learned potential PET-MAD and D3(BJ) (98 atoms): 303 s on 16 vCPUs (Intel Xeon).", "relaxations with a learned potential, and not DFT (98 atoms): 38 s on one shared H100.", "checks of the proposed structures with the learned potential PET-MAD and D3(BJ) (98 atoms): 29 s on 8 vCPUs (Intel Xeon).", "rev-vdW-DF2 single point in VASP, after a rough start in RPBE, 10 runs (95 to 98 atoms): 154 to 551 s each on 16 vCPUs (AMD EPYC, Intel Xeon).", "RPBE single point in VASP, after a rough start in RPBE, 10 runs (95 to 98 atoms): 134 to 409 s each on 16 vCPUs (AMD EPYC, Intel Xeon).", "HSE06-D3(BJ) single point in VASP, after a rough start in RPBE, 10 runs (95 to 98 atoms): 242 to 2,226 s each on 32 vCPUs (AMD EPYC, Intel Xeon).", "rev-vdW-DF2 single point of a molecule in VASP, after a rough start in RPBE (3 atoms): 81 s on 8 vCPUs (AMD EPYC).", "RPBE single point of a molecule in VASP, after a rough start in RPBE (3 atoms): 50 s on 8 vCPUs (AMD EPYC).", "HSE06-D3(BJ) single point of a molecule in VASP, after a rough start in RPBE (3 atoms): 27 s on 8 vCPUs (AMD EPYC).", "r²SCAN+rVV10 force constants by finite differences in VASP, 9 runs (95 to 98 atoms): 2,188 to 6,419 s each on 32 vCPUs (AMD EPYC, Intel Xeon).", "r²SCAN+rVV10 force constants by finite differences in VASP (3 atoms): 434 s on 8 vCPUs (AMD EPYC)."]}